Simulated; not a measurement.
{"formula": "Li2Ba2Pb7(P4O13)2(P2O7)2", "space_group": "P-1", "property": "Bader charges", "method": {"name": "r²SCAN, with Bader's analysis of the density", "program": "our DFT code", "known_error": "In our tests on over 100 crystals, our DFT code's and VASP's mean charges of an element differed by 0.01 e in the median, and by about 0.3 e at most, in perchlorates, where our DFT code's match a calculation with all the electrons."}, "notes": ["Sites are numbered by element in the order of the structure's list, and are given only where an element's atoms differ by 0.05 e or more.", "A Bader charge is not an oxidation state: in a salt it's usually smaller, and in an alloy it also counts how the atoms share the space.", "Our own script averages the atoms' charges, and gives any maximum of the density on a bond between two like atoms of a non-metal or metalloid to those atoms.", "The values leave out spin–orbit coupling.", "The remaining notes are on the crystal's structure and ground state.", "The gap in r²SCAN is typically 20 to 30% too narrow, by our tests.", "With spin–orbit coupling a gap in r²SCAN is usually too narrow, so it needn't be nearer the real one than the gap without."], "caution": "The crystal's structure or ground state is in some doubt; see the notes after the results.", "structure": {"cell": {"a": 7.452, "b": 7.808, "c": 15.532, "alpha": 80.38, "beta": 85.29, "gamma": 79.17}, "sites": [["Li", "2i", 0.0001, 0.4911, 0.3102], ["Ba", "2i", 0.1673, 0.0011, 0.2489], ["Pb", "1a", 0, 0, 0], ["Pb", "2i", 0.2364, 0.6394, 0.4963], ["Pb", "2i", 0.3906, 0.3079, 0.003], ["Pb", "2i", 0.4073, 0.6817, 0.7538], ["P", "2i", 0.0292, 0.5996, 0.8777], ["P", "2i", 0.1851, 0.0464, 0.5864], ["P", "2i", 0.2124, 0.6351, 0.1479], ["P", "2i", 0.2811, 0.2689, 0.4239], ["P", "2i", 0.3286, 0.0378, 0.8412], ["P", "2i", 0.3869, 0.2642, 0.6728], ["O", "2i", 0.0044, 0.1593, 0.603], ["O", "2i", 0.0342, 0.6524, 0.7792], ["O", "2i", 0.0492, 0.5829, 0.0987], ["O", "2i", 0.0964, 0.3914, 0.4261], ["O", "2i", 0.1042, 0.2615, 0.0775], ["O", "2i", 0.1503, 0.6407, 0.2419], ["O", "2i", 0.1628, 0.9741, 0.8176], ["O", "2i", 0.1969, 0.8518, 0.6131], ["O", "2i", 0.2196, 0.558, 0.9133], ["O", "2i", 0.2371, 0.8161, 0.0988], ["O", "2i", 0.2564, 0.082, 0.4872], ["O", "2i", 0.2551, 0.4302, 0.6452], ["O", "2i", 0.306, 0.0886, 0.9323], ["O", "2i", 0.3353, 0.2114, 0.3355], ["O", "2i", 0.3379, 0.0974, 0.6394], ["O", "2i", 0.3529, 0.2195, 0.7772], ["O", "2i", 0.3811, 0.4945, 0.1327], ["O", "2i", 0.4138, 0.7402, 0.3469], ["O", "2i", 0.4255, 0.3427, 0.4623], ["O", "2i", 0.4972, 0.0965, 0.172]], "relaxed_in": "r²SCAN", "starting_structure": "a measured one from the Crystallography Open Database"}, "values": {"mean_charges_e": {"Li": 0.91, "Ba": 1.71, "Pb": 1.56, "P": 3.86, "O": -1.56}, "charges_of_unlike_sites_e": {"Pb1": 1.56, "Pb2": 1.59, "Pb3": 1.53, "Pb4": 1.55, "O1": -1.55, "O2": -1.58, "O3": -1.62, "O4": -1.57, "O5": -1.52, "O6": -1.58, "O7": -1.56, "O8": -1.54, "O9": -1.53, "O10": -1.55, "O11": -1.61, "O12": -1.56, "O13": -1.53, "O14": -1.54, "O15": -1.62, "O16": -1.62, "O17": -1.54, "O18": -1.54, "O19": -1.54, "O20": -1.54}, "mean_basin_volumes_Å3": {"Li": 3.1, "Ba": 23.8, "Pb": 21.8, "P": 2.9, "O": 15.8}}, "ground_state": {"method": "r²SCAN", "program": "our DFT code", "energy_above_hull_meV_per_atom": 0, "magnetic_order": "none"}, "notes_on_the_results": {"notes": ["The remaining notes are on the crystal's structure and ground state.", "The ground state's band edges weren't searched for again with spin–orbit coupling, so its gap with that may be too wide."]}, "run_times": {"this_property": ["Our DFT code, r²SCAN single point with Bader charges (63 atoms, 50 k-points): 63 s on 16 vCPUs (AMD EPYC)."]}}